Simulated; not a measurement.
{"formula": "Ca3In2As4", "space_group": "Pnnm", "property": "Seebeck coefficient against doping and temperature", "of": {"carriers": "holes"}, "method": {"name": "Boltzmann equation at a constant relaxation time, on HSE06's bands with spin–orbit coupling, as our own script fitted them to its levels and r²SCAN's", "program": "The DFT code and BoltzTraP2 26.3.1", "known_error": "In our tests on 16 doped crystals with gaps under 1 eV in r²SCAN, it missed 66 measured coefficients by 20 μV/K in the median, and nine in ten by under 70. Our checks add no k-points between the lines that a note describes, so a value can occasionally be off by several times what they show, above all where many bands cross near an edge, as in a supercell."}, "notes": ["Each mass is that of one parabolic band with as many holes and the same conductivity or Seebeck coefficient.", "The values without an axis are for grains of all orientations side by side.", "While one sign of carrier conducts, the coefficient depends on how the relaxation time changes with energy, and not on its length. The second set of values has scattering in proportion to the density of states, which in doped crystals missed measurements by more, nearly always falling short, and sometimes had the wrong sign.", "Doping only moves the Fermi level in the static crystal's bands, which is crude at 10²¹ per cm³. Phonon drag and polarons are left out, and whether the crystal can be so doped or so heated isn't calculated."], "caution": "Some of these results are doubtful; see the notes after them.", "values": {"net_doping_per_cm3": [1e+18, 1e+19, 1e+20, 1e+21], "seebeck_coefficient_microvolt_per_K": {"300 K": [328, 154, 62, null], "600 K": [446, 257, 119, 50], "900 K": [502, 333, 170, 74]}, "seebeck_coefficient_with_scattering_by_density_of_states_microvolt_per_K": {"300 K": [259, 89, 7, null], "600 K": [360, 171, 35, 13], "900 K": [348, 232, 72, 16]}, "seebeck_coefficient_by_axis_microvolt_per_K": {"a": {"300 K": [320, 143, 47, null], "600 K": [427, 238, 106, 48], "900 K": [496, 315, 160, 69]}, "b": {"300 K": [341, 170, 74, null], "600 K": [466, 277, 120, 21], "900 K": [508, 335, 156, null]}, "c": {"300 K": [351, 179, 79, null], "600 K": [483, 294, 145, 65], "900 K": [506, 372, 202, 92]}}, "conductivity_over_relaxation_time_1e18_per_ohm_m_s": {"300 K": [0.11, 0.93, 5.7, null], "600 K": [0.077, 0.72, 5.3, 29], "900 K": [0.061, 0.58, 4.8, 28]}, "conductivity_over_relaxation_time_by_axis_1e18_per_ohm_m_s": {"a": {"300 K": [0.21, 1.8, 8.5, null], "600 K": [0.14, 1.3, 8.0, 43], "900 K": [0.1, 0.95, 7.2, 42]}, "b": {"300 K": [0.059, 0.54, 4.6, null], "600 K": [0.049, 0.48, 4.1, 12], "900 K": [0.042, 0.4, 3.5, 13]}, "c": {"300 K": [0.045, 0.43, 4.0, null], "600 K": [0.042, 0.41, 3.8, 31], "900 K": [0.041, 0.38, 3.7, 31]}}, "undoped_seebeck_coefficient_microvolt_per_K": {"600 K": -302, "900 K": -200}, "undoped_seebeck_coefficient_with_scattering_by_density_of_states_microvolt_per_K": {"600 K": -615, "900 K": -400}, "undoped_seebeck_coefficient_by_axis_microvolt_per_K": {"a": {"600 K": -36, "900 K": 64}, "b": {"600 K": -340, "900 K": -141}, "c": {"600 K": -588, "900 K": -460}}, "undoped_conductivity_over_relaxation_time_1e18_per_ohm_m_s": {"600 K": 0.00063, "900 K": 0.017}, "undoped_conductivity_over_relaxation_time_by_axis_1e18_per_ohm_m_s": {"a": {"600 K": 0.00077, "900 K": 0.018}, "b": {"600 K": 0.00045, "900 K": 0.011}, "c": {"600 K": 0.00066, "900 K": 0.021}}, "undoped_carriers_of_each_sign_per_cm3": {"600 K": 2500000000000000.0, "900 K": 9.5e+16}, "fermi_level_below_the_valence_band_top_eV": {"300 K": [-0.03, 0.04, 0.19, null], "600 K": [-0.14, -0.01, 0.16, 0.5], "900 K": [-0.27, -0.09, 0.12, 0.48]}, "conductivity_mass_in_electron_masses": {"300 K": [0.26, 0.3, 0.49, null], "600 K": [0.37, 0.39, 0.53, 0.98], "900 K": [0.47, 0.49, 0.59, 0.99]}, "seebeck_mass_in_electron_masses": {"300 K": [0.27, 0.29, 0.45, null], "600 K": [0.35, 0.36, 0.48, 0.85], "900 K": [0.43, 0.44, 0.53, 0.85]}, "highest_power_factor_over_relaxation_time_1e10_W_per_m_K2_s": {"300 K": 2.3, "600 K": 7.8, "900 K": 15}, "doping_at_that_power_factor_per_cm3": {"300 K": 1e+20, "600 K": 2e+20, "900 K": 1e+21}, "seebeck_coefficient_at_that_power_factor_microvolt_per_K": {"300 K": 55, "600 K": 95, "900 K": 74}, "with_a_coefficient_of_at_least_100_microvolt_per_K": {"highest_power_factor_over_relaxation_time_1e10_W_per_m_K2_s": {"300 K": 2.2, "600 K": 7.7, "900 K": 15}, "doping_at_that_power_factor_per_cm3": {"300 K": 1e+19, "600 K": 2e+20, "900 K": 4e+20}, "seebeck_coefficient_at_that_power_factor_microvolt_per_K": {"300 K": 138, "600 K": 101, "900 K": 106}}, "gap_of_these_bands_eV": 0.82}, "structure": {"cell": {"a": 6.606, "b": 16.095, "c": 4.314}, "sites": [["Ca", "2a", 0, 0, 0], ["Ca", "4g", 0.2779, 0.1954, 0], ["In", "4g", 0.14, 0.4117, 0], ["As", "4g", 0.2289, 0.827, 0], ["As", "4g", 0.2576, 0.5708, 0]], "relaxed_in": "r²SCAN+rVV10", "starting_structure": "a calculated one from the Materials Project"}, "ground_state": {"method": "r²SCAN+rVV10", "program": "dft", "energy_above_hull_meV_per_atom": 0, "magnetic_order": "none"}, "notes_on_the_results": {"notes": ["The bands are r²SCAN's, corrected by a fit to HSE06's own levels at 36 k-points. Near the edges the fit misses a point that is left out of it by about 2 meV, on average.", "The bands have a gap of 0.82 eV, against a gap of 0.63 eV in r²SCAN with spin–orbit coupling. HSE06 was made self-consistent on a thin k-mesh, which can widen a narrow gap by about 0.05 eV.", "The sums count the calculated bands' states within 1.2 eV of the band edges, with BoltzTraP2's limit on the Fermi function's argument (fd._FD_XMAX) set to 60. For the second set, our script finds the mean squared velocity at each energy in bins of 0.005 meV, on up to eight randomly shifted k-meshes.", "BoltzTraP2 interpolated the bands from 322 k-points that symmetry leaves distinct, and misses further points near the edges by about 1 meV. The crystal's lattice planes lie up to 16.1 Å apart, so each k-point near a band edge was put on a line of 16 across the zone, at right angles to those planes. As a check, the sums were repeated with lines of half as many, and with a Fourier series that is smoother from one line to the next, each time with other random shifts. That changes the given tables of Seebeck coefficients and conductivities by 5% or less, with a coefficient's size taken as at least 86 μV/K and at most 500. Any that it changes by over 5%, or doesn't give, is null, as is an axis's coefficient wherever its conductivity is. So is any mass or power factor that rests on one, or itself changes by over 10%, or whose best doping isn't settled.", "The undoped crystal's own electrons and holes change the coefficient by 10 μV/K or more up to 10¹⁸ per cm³ at 900 K, and the second set's often at heavier doping and lower temperature too. Those values hang on the gap, and on giving electrons and holes the same relaxation time.", "The undoped values hang on the gap, and the coefficient above all on the assumption that electrons and holes have the same relaxation time. At 600 and 900 K they hold only for a perfect crystal, since a real one's defects can outnumber so few carriers. At 300 K so few carriers cross the gap that they aren't given.", "A Seebeck coefficient is also null where the Fermi level would lie over 0.5 eV beyond the gap, which wasn't calculated.", "The highest power factor is sought among the dopings of 10¹⁷ to 10²¹ per cm³ that give the coefficient the carriers' own sign, and leave the Fermi level within 0.5 eV of the gap. At 900 K it is still rising at one of those limits. At 300, 600 and 900 K its coefficient is under 100 μV/K in size, so the carriers' own conduction of heat would leave a poor thermoelectric.", "The remaining notes are on the crystal's structure and ground state.", "Learned potentials relaxed some other structures of this formula and put them higher, and DFT didn't calculate them, so one may still be lower.", "At its size, the gap in r²SCAN+rVV10 is typically 20 to 40% too narrow, by our tests, and can be under half the real one."]}, "run_times": {"this_property": ["r²SCAN single point, 2 runs (18 atoms): 15 s (24 k-points) and 22 s (84 k-points) on 4 vCPUs (AMD EPYC).", "r²SCAN single point with band energies (18 atoms, 48 k-points, bands at 90 k-points): 24 s on 16 vCPUs (AMD EPYC).", "r²SCAN single point with band energies (18 atoms, 48 k-points, bands at 4 k-points): 20 s on 4 vCPUs (AMD EPYC).", "r²SCAN+SOC single point with band energies, 6 runs (18 atoms, 48 k-points): from 22 s (bands at 9 k-points) to 61 s (bands at 40 k-points) on 16 vCPUs (AMD EPYC), summing to 4.2 min.", "Gaussian-process model of a hybrid's correction to the bands, 3 runs: 1 s each on 4 vCPUs (AMD EPYC), summing to 3 s.", "HSE06+SOC single point with band energies, 5 runs (18 atoms, 12 k-points, bands at 6 k-points, light settings): 88 s to 1.7 min each on 32 vCPUs (AMD EPYC), summing to 7.8 min.", "r²SCAN+SOC single point with band energies, 4 runs (18 atoms, 48 k-points): from 55 s (bands at 56 k-points) to 3.4 min (bands at 55 k-points) on 16 vCPUs (Intel Xeon), summing to 11 min.", "BoltzTraP2, band interpolation and Boltzmann transport, 3 runs (18 atoms, 11 bands): from 15 s (212 irreducible k-points) to 17 s (322 irreducible k-points) on 4 vCPUs (AMD EPYC), summing to 47 s.", "Together these used 8.3 vCPU-hours."]}}